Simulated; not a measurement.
{"formula": "V3Au2", "space_group": "I4/mmm", "property": "orbital make-up of the electronic states", "method": {"name": "r²SCAN, with Löwdin's projections of the states", "program": "our DFT code", "known_error": "In our tests on 61 crystals, our DFT code and VASP agreed within 0.05 eV on a centre and 1 point on a share nine times in ten, but another choice of orbitals often changes a share by 10 to 60% of itself, and typically moves a centre by 0.1 eV, or by 0.3 for an early metal's d and 0.7 for a metal's p."}, "notes": ["Our DFT code projects the states on free atoms' orbitals, made orthogonal by Löwdin's method, and our own script averages over energy, so counts and shares are approximate.", "A shell's centre is the mean energy of the middle 80% of its filled states, over all its element's atoms, and its marks are the means around their 10% and 90% points. Its count includes its share of the bonds, so a formally empty shell has one too.", "Energies are from the Fermi level, and states are counted down to −12 eV, or −17 for V 3d. A shell may have gaps between its marks, so its centre is a mean and needn't be a level. Weight in a distant band can pull a mark far out, and the centre too.", "Densities of states are of both spins, and are converged to about 5%, except beside narrow peaks and in dips. Those at the Fermi level are averaged over about 0.1 eV, so beside a steep edge they take in its tail.", "The rest of the states lies in shells that aren't named, such as most elements' outer s, or in no orbital, as between the atoms. Most metals' empty p shells aren't projected on, so their neighbours' counts and shares take in part of that weight.", "These states are calculated without spin–orbit coupling, which would split Au 5d.", "The remaining notes are on the crystal's structure and ground state.", "r²SCAN can give a metal moments that are too large, or that the real one lacks, and can choose the wrong order."], "values": {"filled_shells": {"V 3d": {"electrons_per_atom": 3.9, "centre_eV": -1.8, "lower_mark_eV": -4.2, "upper_mark_eV": -0.5}, "Au 5d": {"electrons_per_atom": 9.6, "centre_eV": -5.02, "lower_mark_eV": -6.6, "upper_mark_eV": -3.0}}, "states_at_the_fermi_level_per_eV_per_atom": 0.68, "mean_states_per_eV_per_atom_in_ranges_from_the_fermi_level": {"−1.5 to 0 eV": 0.86, "−0.3 to 0 eV": 0.64, "0 to 0.3 eV": 0.69, "0 to 1.5 eV": 1.06}, "shares_at_the_fermi_level_percent": {"V 3d": 73, "Au 5d": 6, "the rest": 22}, "states_at_the_fermi_level_per_eV_per_atom_of_its_element": {"V 3d": 0.82, "Au 5d": 0.095}}, "structure": {"cell": {"a": 3.114, "c": 15.664}, "sites": [["V", "2a", 0, 0, 0], ["V", "4e", 0, 0, 0.4126], ["Au", "4e", 0, 0, 0.1897]], "relaxed_in": "r²SCAN", "starting_structure": "a calculated one from the Open Quantum Materials Database"}, "ground_state": {"method": "r²SCAN", "program": "our DFT code", "energy_above_hull_meV_per_atom": 16, "magnetic_order": "antiferromagnetic"}, "notes_on_the_results": {"notes": ["Within 1.5 eV of the Fermi level the density of states, per eV and atom and averaged over about 0.1 eV, is highest (1.55) at +1.15 eV. Within 1.5 eV of the Fermi level it is lowest (0.58) at −0.45 eV."]}, "run_times": {"this_property": ["Our DFT code, r²SCAN single point with density of states (10 atoms, 648 k-points, 3,840-point k-mesh for the density of states, spin-polarised): 57 s on 16 vCPUs (AMD EPYC)."]}}